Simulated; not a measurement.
{"formula": "ErBi2O4I", "space_group": "P4/mmm", "property": "orbital make-up of the electronic states", "method": {"name": "r²SCAN, with Löwdin's projections of the states", "program": "our DFT code", "known_error": "In our tests on 61 crystals, our DFT code and VASP agreed within 0.05 eV on a centre and 1 point on a share nine times in ten, but another choice of orbitals often changes a share by 10 to 60% of itself, and typically moves a centre by 0.1 eV, or by 0.3 for an early metal's d and 0.7 for a metal's p."}, "notes": ["Our DFT code projects the states on free atoms' orbitals, made orthogonal by Löwdin's method, and our own script averages over energy, so counts and shares are approximate.", "A shell's centre is the mean energy of the middle 80% of its filled states, over all its element's atoms, and its marks are the means around their 10% and 90% points. Its count includes its share of the bonds, so a formally empty shell has one too.", "What a shell has below the lowest energy that is counted, as in the 2s bands of N, O and F, is left out, so its count can be short.", "Energies are from the valence-band top, and states are counted down to −12 eV, or −17 for Bi 6s. A shell may have gaps between its marks, so its centre is a mean and needn't be a level. Weight in a distant band can pull a mark far out, and the centre too.", "The shares of the highest filled and the lowest empty state are means over any states that are degenerate with them. Those within 0.3 eV can differ, since a flatter band nearby can outweigh that state.", "The rest of the states lies in shells that aren't named, such as most elements' outer s, or in no orbital, as between the atoms. Most metals' empty p shells aren't projected on, so their neighbours' counts and shares take in part of that weight.", "The d shell of Er is wide enough to take in part of the neighbours' states, so its weight in the filled states can be too high.", "These states are calculated without spin–orbit coupling, which would split Bi 6p and I 5p.", "The remaining notes are on the crystal's structure and ground state.", "Er is calculated as trivalent, with its 4f electrons held in the core, so their moment and levels are left out. Its PAW file is pslibrary's, regenerated with an added f projector that was set by agreement with VASP.", "The gap in r²SCAN is typically 20 to 30% too narrow, by our tests.", "With spin–orbit coupling a gap in r²SCAN is usually too narrow, so it needn't be nearer the real one than the gap without.", "The ground state's values with spin–orbit coupling are our DFT code's without it, plus the changes that VASP finds in r²SCAN, since our DFT code can't add it with our PAW files that hold 4f electrons in the core."], "caution": "The crystal's structure or ground state is in some doubt; see the notes after the results.", "structure": {"cell": {"a": 3.889, "c": 9.667}, "sites": [["Er", "1a", 0, 0, 0], ["Bi", "2h", 0.5, 0.5, 0.2532], ["O", "4i", 0, 0.5, 0.1394], ["I", "1b", 0, 0, 0.5]], "relaxed_in": "r²SCAN", "starting_structure": "a measured one from the Crystallography Open Database"}, "values": {"filled_shells": {"Er 5d": {"electrons_per_atom": 1.1, "centre_eV": -3.45, "lower_mark_eV": -5.5, "upper_mark_eV": -1.6}, "Bi 6s": {"electrons_per_atom": 1.7, "centre_eV": -8.7, "lower_mark_eV": -10.5, "upper_mark_eV": -1.6}, "Bi 6p": {"electrons_per_atom": 1.5, "centre_eV": -3.81, "lower_mark_eV": -5.2, "upper_mark_eV": -1.7}, "O 2p": {"electrons_per_atom": 5.0, "centre_eV": -2.83, "lower_mark_eV": -5.3, "upper_mark_eV": -1.3}, "I 5p": {"electrons_per_atom": 5.5, "centre_eV": -1.55, "lower_mark_eV": -3.5, "upper_mark_eV": -0.4}}, "shares_within_0.3_eV_of_the_valence_band_top_percent": {"I 5p": 79, "O 2p": 15, "Bi 6s": 4, "Bi 6p": 1, "the rest": 1}, "shares_within_0.3_eV_of_the_conduction_band_bottom_percent": {"Bi 6p": 74, "I 5p": 3, "Er 5d": 2, "O 2p": 2, "Bi 6s": 2, "the rest": 16}, "shares_of_the_highest_filled_state_percent": {"I 5p": 99, "the rest": 1}, "shares_of_the_lowest_empty_state_percent": {"Bi 6p": 78, "Er 5d": 3, "Bi 6s": 2, "O 2p": 1, "the rest": 17}}, "ground_state": {"method": "r²SCAN", "program": "our DFT code", "energy_above_hull_meV_per_atom": 0, "magnetic_order_without_4f_moments": "none"}, "notes_on_the_results": {"notes": ["The remaining notes are on the crystal's structure and ground state.", "The ground state's band edges weren't searched for again with spin–orbit coupling, so its gap with that may be too wide."]}, "run_times": {"this_property": ["Our DFT code, r²SCAN single point with density of states (8 atoms, 147 k-points, 1,176-point k-mesh for the density of states): 10 s on 16 vCPUs (AMD EPYC)."]}}